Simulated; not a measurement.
{"formula": "CaFeSiO4·H2O", "space_group": "Cc", "property": "band gap", "method": {"name": "HSE06, without phonons or spin–orbit coupling", "program": "dft", "known_error": "In our tests on 44 magnetic insulators of 3d metals, HSE06 missed the measured gap, mostly an edge of absorption, by 0.7 eV on average, and was usually too wide."}, "notes": ["Excitations within a partly filled d shell can absorb light far below this gap.", "Coordinates of k are in the reciprocal axes of the conventional cell.", "The remaining notes are on the crystal's structure and ground state.", "r²SCAN+U can choose the wrong magnetic order, or give one to a crystal that really has none."], "caution": "The crystal's structure or ground state is in some doubt; see the notes after the results.", "values": {"band_gap_eV": 3.35, "gap_type": "indirect, but nearly direct", "valence_top_at": "zone-boundary point k = (0.5, 0.5, 0)", "conduction_bottom_at": "Γ", "least_direct_gap_eV": 3.37, "least_direct_gap_at": "Γ", "sizes_of_the_largest_moments_within_atomic_spheres_μB": {"Fe": 3.35}}, "structure": {"cell": {"a": 5.096, "b": 16.234, "c": 5.416, "beta": 103.36}, "sites": [["Ca", "4a", 0, 0.0716, 0], ["Fe", "4a", 0.1519, 0.2495, 0.353], ["H", "4a", 0.2987, 0.081, 0.5786], ["H", "4a", 0.4731, 0.0125, 0.7531], ["Si", "4a", 0.1671, 0.3659, 0.8769], ["O", "4a", 0.2556, 0.4574, 0.8085], ["O", "4a", 0.2941, 0.3019, 0.6952], ["O", "4a", 0.2936, 0.0413, 0.7154], ["O", "4a", 0.2919, 0.3414, 0.172], ["O", "4a", 0.3386, 0.1416, 0.3114]], "relaxed_in": "r²SCAN+U (U = 2.5 eV on Fe)", "starting_structure": "a calculated one from the Open Quantum Materials Database"}, "ground_state": {"method": "r²SCAN+U", "program": "dft", "energy_above_hull_meV_per_atom": 3, "band_gap_eV": 2.68, "magnetic_order": "antiferromagnetic"}, "notes_on_the_results": {"notes": ["The remaining notes are on the crystal's structure and ground state.", "The lowest calculated mixture of competing phases rests on the fitted energy of Fe, with which that metal's compounds are usually off by 0.1 eV for each of its atoms, and seldom by over 0.3. Alloys and other metal-rich compounds of Fe are left out in r²SCAN+U, and one of them might lower the mixture."]}, "run_times": {"this_property": ["HSE06 single point with band energies (20 atoms, 40 k-points, bands at 2 k-points, spin-polarised): 97 s on 16 vCPUs (Intel Xeon)."]}}